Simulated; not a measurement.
{"formula": "GePO3F", "space_group": "P2_1/c", "property": "refractive index and optical absorption", "method": {"name": "r²SCAN+rVV10 by independent particles, moved to HSE06's gap, without excitons, local fields, phonons or spin–orbit coupling", "program": "dft", "known_error": "In our tests on 54 crystals with direct gaps over 1.2 eV, it missed the refractive index measured below the gap by 3% on average, while Abbe numbers were about a quarter too high, and absorption near the edge was often only half the measured."}, "notes": ["Local fields would lower the index and the absorption most for light polarised perpendicular to its layers. In our tests on four layered semiconductors, that index less the one within the layers was 0.2 to 0.6 too high, so a large birefringence may be half the real one, and a small one many times too small or of the wrong sign.", "Coordinates of k are in the reciprocal axes of the conventional cell.", "The remaining notes are on the crystal's structure and ground state.", "The gap in r²SCAN+rVV10 is typically 20 to 30% too narrow, by our tests."], "values": {"refractive_index_at_long_wavelengths": 1.69, "electronic_permittivity": 2.86, "refractive_index_at_589_nm": 1.71, "refractive_index_at_589_nm_by_polarisation": {"at 20° from c": 1.69, "along b": 1.71, "at 31° from a": 1.74}, "birefringence_at_long_wavelengths": 0.045, "birefringence_at_589_nm": 0.051, "abbe_number": 42, "onset_of_direct_absorption_at_1_per_μm_eV": 6.22, "onset_above_band_gap_eV": 0.81, "onset_of_direct_absorption_at_10_per_μm_eV": 6.49, "direct_absorption_at_589_nm_per_μm": 0, "efficiency_of_an_ideal_solar_cell_0.5_μm_thick_by_direct_absorption_percent": 0.0}, "structure": {"cell": {"a": 4.5, "b": 12.411, "c": 6.158, "beta": 100.85}, "sites": [["Ge", "4e", -0.0003, 0.133, 0.2981], ["P", "4e", 0.4044, 0.6485, 0.8403], ["O", "4e", 0.2135, 0.7317, 0.6985], ["O", "4e", 0.2344, 0.5812, 0.9838], ["O", "4e", 0.2976, 0.1944, 0.5375], ["F", "4e", 0.4883, 0.5675, 0.6695]], "relaxed_in": "r²SCAN+rVV10", "starting_structure": "a guess, made by putting other elements into another crystal's structure, and relaxing or resizing it with learned potentials"}, "ground_state": {"method": "r²SCAN+rVV10", "program": "dft", "energy_above_hull_meV_per_atom": 0, "magnetic_order": "none"}, "notes_on_the_results": {"notes": ["Every transition is moved up by 0.88 eV, which makes the least direct gap 5.41 eV, as in HSE06. That is also its band gap.", "The transition across r²SCAN+rVV10's least direct gap, at the zone-boundary point k = (0.5, 0, 0), is forbidden or nearly so: its Kane energy 2|p|²/m is under 0.01 eV. The first transition at that point whose mean Kane energy is 1 eV or more lies 0.82 eV higher.", "Direct absorption that is under 1 per μm, but can still matter in a thick piece, begins at the least direct gap of 5.41 eV.", "Some polarisation reaches 1 per μm at 6.20 eV, and at 6.51 eV all of them do, a spread of 0.32 eV. The first polarisation lies nearly perpendicular to the bc plane and the last along c, 84° apart.", "Up to 12 eV, the mean ε₂, smoothed, has peaks of 3.8 at 6.9 eV, 3.9 at 7.4 eV, 2.4 at 8.8 eV and 2.2 at 10.6 eV.", "The onsets share the error of HSE06's gap. In our tests on crystals other than halides to which it gave 4 to 6 eV, HSE06 missed 14 measured band gaps by 0.4 eV on average, nearly always too narrow, and 28 edges of absorption by as much, either way."]}, "run_times": {"this_property": ["HSE06 single point with band energies (24 atoms, 18 k-points, bands at 6 k-points): 38 s on 16 vCPUs (AMD EPYC).", "r²SCAN+rVV10 single point with independent-particle optics, 2 runs (24 atoms, 56 k-points): 18 s (1 k-point for the optics, 46 empty bands) and 3.5 min (73 empty bands) on 16 vCPUs (AMD EPYC).", "Together these used 71 vCPU-minutes."]}}